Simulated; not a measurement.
{"formula": "V2CAs", "space_group": "P6_3/mmc", "property": "relaxed structure and ground state", "method": {"name": "rev-vdW-DF2", "program": "VASP 6.6.1", "in_general": "The crystal is relaxed with density functional theory in VASP, a plane-wave PAW code, using rev-vdW-DF2, a nonlocal van der Waals functional, with spin. DFT starts from a learned potential's guess (PET-MAD or PET-OMat) where that lies near the starting structure, and from the starting structure too where the guess goes far. A few collinear magnetic orders are tried wherever a moment survives, and the relaxation keeps the starting symmetry unless such an order lowers it. All this is at 0 K, for perfectly ordered crystals, without zero-point energy, spin–orbit coupling or a Hubbard U. VASP gives the energies, forces and stresses, and our own optimiser moves the atoms and the cell, with the stress corrected for the finite cutoff."}, "structure": {"cell": {"a": 3.098, "c": 11.329}, "sites": [["V", "4f", "1/3", "2/3", 0.5914], ["C", "2a", 0, 0, 0], ["As", "2c", "1/3", "2/3", 0.25]], "relaxed_in": "rev-vdW-DF2", "starting_structure": "a calculated one from the Materials Project", "before_relaxation": {"space_group": "P6_3/mmc", "cell": {"a": 3.114, "c": 11.252}, "sites": [["V", "4f", "1/3", "2/3", 0.5919], ["C", "2a", 0, 0, 0], ["As", "2c", "1/3", "2/3", 0.25]]}}, "values": {"volume_Å3_per_atom": 11.77, "density_g_per_cm3": 6.66, "formation_energy_eV_per_atom": -0.595, "band_gap_eV": 0.0, "magnetic_order": "none"}, "notes_on_the_results": {"notes": ["Relaxed V₂CAs: space group P6_3/mmc, 8 atoms in the primitive cell, 11.77 Å³ per atom, 6.66 g/cm³", "Neighbours: V has 3 C at 2.07 Å, 3 As at 2.54 Å and 9 V (3 at 2.74 and 6 at 3.10 Å) [VC₃As₃ octahedron, angles 75 to 97°]. C has 6 V at 2.07 Å. As has 6 V at 2.54 Å.", "Formation energy: −0.595 eV per atom, from bcc V (space group Im-3m), graphite (space group P6_3/mmc) and grey As (space group R-3m).", "Magnetism: no moments. No lower state came from starting with parallel or opposed spins.", "Band gap (rev-vdW-DF2): none, so it is a metal. The density of states at the Fermi level, averaged over about 0.1 eV, is 0.69 per eV per atom."]}, "run_times": {"this_calculation": ["VASP, rev-vdW-DF2 single point, 9 runs (8 atoms): from 45 s (300 k-points, light settings) to 88 s (676 k-points) on 16 vCPUs, summing to 8.6 min.", "VASP, rev-vdW-DF2 single point, 2 runs (16 atoms, 150 k-points, spin-polarised, light settings): 3.7 to 5.9 min each on 32 vCPUs (Intel Xeon).", "The learned potential PET-OMat, finite-difference Hessian to precondition DFT's relaxation (8 atoms): 9 s on 4 vCPUs (Intel Xeon).", "VASP, rev-vdW-DF2 relaxation (8 atoms, 300 k-points, 4 steps): 2.6 min on 16 vCPUs (Intel Xeon).", "VASP, rev-vdW-DF2 single point with band energies (8 atoms, 676 k-points, bands at 123 k-points): 1.9 min on 16 vCPUs (AMD EPYC).", "Together these used 8.6 vCPU-hours."]}}